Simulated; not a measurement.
{"formula": "Li2SrMnCl6", "space_group": "R3", "property": "relaxed structure and formation energy", "method": {"name": "r²SCAN+U (U = 1.7 eV on Mn)", "program": "dft", "known_error": "On oxides and halides with a U in our tests, it missed measured formation enthalpies by 0.03 eV per atom and volumes by 1% on average. Its competing phases and elements may have used any of our builds. Put on one zero, their energies agreed within 0.13 meV per atom in nine of ten, but about one magnetic run in fifty ended in another state."}, "notes": ["A learned potential took the relaxation's first steps, and DFT finished it. No distortion of lower symmetry was looked for, except any that an order of spins or orbitals brings, so the crystal may be unstable against one.", "The hull is built from a list of measured and predicted phases of these elements, in the same method. Most of those were relaxed by a learned potential and then loosely by DFT, which in a few left the potential's cell as it was.", "The energies of the metals with a U, and of O₂, F₂ and Cl₂, each have a shift that is fitted to measured formation enthalpies.", "A label such as Li1 counts that element's sites, in the structure's order.", "The formation energy is relative to bcc Li, fcc Sr (ferromagnetic in r²SCAN, unlike the real metal; the moments lower that metal by about 8 meV per Sr atom), Mn's fitted energy and Cl₂'s fitted energy.", "Our list of phases has no other structure of this formula, so none was compared.", "In our tests on five chlorides and bromides, the gap in r²SCAN with a U was up to 1.5 eV too narrow.", "r²SCAN+U can choose the wrong magnetic order, or give one to a crystal that really has none."], "caution": "Some of these results are doubtful; see the notes after them.", "structure": {"cell": {"a": 6.629, "c": 18.12}, "sites": [["Li", "3a", 0, 0, 0], ["Li", "3a", 0, 0, 0.4931], ["Sr", "3a", 0, 0, 0.2026], ["Mn", "3a", 0, 0, 0.6931], ["Cl", "9b", 0.0037, 0.3393, 0.7606], ["Cl", "9b", 0.0161, 0.6184, 0.2673]], "relaxed_in": "r²SCAN+U (U = 1.7 eV on Mn)", "before_relaxation": {"source": "a calculated one from the Alexandria database", "space_group": "R3", "cell": {"a": 6.67, "c": 18.277}, "sites": [["Li", "3a", 0, 0, 0], ["Li", "3a", 0, 0, 0.493], ["Sr", "3a", 0, 0, 0.2024], ["Mn", "3a", 0, 0, 0.6936], ["Cl", "9b", 0.0048, 0.3363, 0.7613], ["Cl", "9b", 0.019, 0.6222, 0.2689]]}}, "values": {"formation_energy_eV_per_atom": -2.124, "energy_above_hull_meV_per_atom": 45, "band_gap_eV": 4.94, "gap_is_direct": false, "least_direct_gap_eV": 5.25, "density_g_per_cm3": 2.67, "volume_Å3_per_atom": 22.99, "magnetic_order": "ferromagnetic", "kind_of_order_is_decided_in_this_method": false, "net_moment_μB_per_formula_unit": 5.0, "dimensions_of_bonding": 3, "is_polar": true, "nearest_neighbours_Å": {"Li–Cl": 2.45, "Mn–Cl": 2.55, "Sr–Cl": 2.84}, "neighbours": {"Li1": "6 Cl (3 at 2.45 and 3 at 2.76 Å) [LiCl₆ octahedron, uneven bonds, angles 82 to 98°]", "Li2": "6 Cl (3 at 2.52 and 3 at 2.76 Å) [LiCl₆ octahedron, angles 76 to 99°]", "Sr": "6 Cl (3 at 2.84 and 3 at 2.94 Å) [SrCl₆ octahedron, angles 80 to 104°]", "Mn": "6 Cl (3 at 2.55 and 3 at 2.58 Å) [MnCl₆ octahedron, angles 82 to 99°]", "Cl1": "2 Li at 2.52 and 2.76 Å, 1 Mn at 2.55 Å and 1 Sr at 2.94 Å", "Cl2": "2 Li at 2.45 and 2.76 Å, 1 Mn at 2.58 Å and 1 Sr at 2.84 Å"}, "shortest_distances_of_other_pairs_Å": {"Li–Mn": 3.62, "Li–Sr": 3.67}, "lowest_mixture_of_other_formulas": [{"formula": "Li2MnCl4", "space_group": "Imma", "share_of_atoms": 0.7, "formation_energy_eV_per_atom": -1.883, "structure_is_from": "the Materials Project"}, {"formula": "SrCl2", "space_group": "Fm-3m", "share_of_atoms": 0.3, "formation_energy_eV_per_atom": -2.837, "structure_is_from": "the Materials Project"}], "energy_above_that_mixture_meV_per_atom": 45}, "notes_on_the_results": {"notes": ["The lowest orders that were compared lie within 1 meV per magnetic atom of each other, so in this method the crystal would order only below about 10 K, if at all, unless other pairs of spins couple more strongly.", "Through its 6 Cl, Li1 shares a face with 1 Sr, edges with 3 Mn, and corners with 6 Li (Li–Cl–Li 131 to 144°) and 3 Sr. Through its 6 Cl, Li2 shares a face with 1 Mn, edges with 3 Sr, and corners with 6 Li (Li–Cl–Li 131 to 144°) and 3 Mn. Through its 6 Cl, Sr shares a face with 1 Li, edges with 3 Li, and corners with 3 Li and 6 Mn. Through its 6 Cl, Mn shares a face with 1 Li, edges with 3 Li, and corners with 3 Li and 6 Sr.", "The magnetic order is undecided, since the lowest states are too close to rank with confidence.", "The gap depends on the order: in r²SCAN+U and on the same k-points, another state, with opposed spins and no net moment, has a gap that is 0.06 eV wider.", "Occupations of the d shells' natural orbitals, out of 1 for each spin, with U = 1.7 eV on Mn: Mn, majority 1.00 × 5 and minority 0.09 × 2, 0.02 × 3.", "The band gap runs from the top of the valence bands at a point near k = (0, 0, 0.84) in the majority spin to the bottom of the conduction bands at a point near k = (0.52, −0.43, 0.27) in the other. The least direct gap within one spin lies at Γ. Here k is in the reciprocal axes of the conventional cell."]}, "run_times": {"relaxation_and_ground_state": ["The learned potential PET-OMat, first guess at the structure, which DFT may not use (10 atoms): 12 s on 4 vCPUs (AMD EPYC).", "r²SCAN+U single point, 4 runs (spin-polarised): from 7 s (10 atoms, 50 k-points) to 10 s (20 atoms, 25 k-points, light settings) on 4 vCPUs (AMD EPYC), summing to 33 s.", "r²SCAN+U single point, 4 runs (spin-polarised): from 8 s (20 atoms, 32 k-points, light settings) to 15 s (20 atoms, 98 k-points) on 16 vCPUs (Intel Xeon), summing to 42 s.", "r²SCAN+U relaxation (10 atoms, 50 k-points, spin-polarised, 5 steps): 6 s on 16 vCPUs (Intel Xeon).", "r²SCAN+U single point with band energies, 3 runs (10 atoms, 196 k-points, spin-polarised): from 8 s (bands at 25 k-points) to 18 s (bands at 65 k-points) on 16 vCPUs, summing to 36 s.", "Together these used 25 vCPU-minutes."]}}